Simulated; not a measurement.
{"material": "amorphous SiO₂/largely crystalline HfO₂ with an oxide layer of 50% Al and 50% Bi", "family": "dipole layers between amorphous silica and largely crystalline hafnia", "design": {"dopant": "Bi", "codopant": "Al", "share": 50}, "added_cations_1e14_per_cm2": {"Al": 3.63, "Bi": 3.63}, "method": "Learned potentials made this structure. NEP89 quenched the two films, and PET-MAD relaxed them, and then, with every mass set to 25 u, melted the middle of the stack at 5000 K, held it at 3200 K for 4.5 ps, cooled it to 1400 K in 9 ps and then to 100 K, and relaxed it. r²SCAN at 500 eV (PAW, Γ point, dipole correction) then relaxed it for up to 12 steps, towards 0.12 eV/Å. Atoms tagged 0 stayed where the potentials put them, and those tagged 2 moved as one body. The undoped stacks' and crystalline oxides' values were calculated beforehand in the DFT code, with the same PAW files. A threshold shift is the vacuum step of a blank, which is the same stack with a layer of HfO₂, less this stack's.", "check_against_measurements": "This method missed its check: for six elements, differences between mean shifts were 0.32 V off, where 0.25 was allowed and predicting no change gives 0.44. That supports a large change's direction, and not its size. The other quantities are unchecked. Measured with Al alone, in other stacks: +40 mV for each 10¹⁴/cm² (Suarez-Segovia et al., IEEE Electron Device Letters), and +0.12 V for 0.56 nm of its oxide (Zheng et al., IEEE Transactions on Electron Devices, 2022). No measured shift was compared for Bi.", "limits": "There is no silicon channel, gate metal or fixed charge, and the layer was put at the interface by hand. The potentials have no explicit long-range electrostatics. PET-MAD's energies favour large dipoles more than r²SCAN's do, so it probably exaggerates differences between layers. The slab's free faces can set its gap. The melt's height is fixed by an assumed volume for each oxide, which the added thickness mostly repeats.", "note": "This is one small glass. Its step scatters from glass to glass by 0.6 to 1.2 V, depending on the layer, so only the mean of many is a prediction. A state's shares are as the DFT code divides it among the atoms, and another division would give other shares.", "zero_of_the_shifts": "The blank only adds HfO₂ to HfO₂, which should shift nothing, yet its vacuum step lies 0.26 ± 0.05 V from that of the stack with no layer, for an unknown cause. So the zero of these shifts is unsure by about that much, and those from the blank were mostly more negative than the measured ones.", "threshold_shift_of_all_cells_V": {"mean": -0.333, "standard_error": 0.073, "cells": 126, "mean_from_the_stack_with_no_layer": -0.07}, "r2SCAN": {"vacuum_step_hafnia_less_silica_eV": -2.724, "slab_gap_eV": 3.187, "highest_filled_state_shares": {"Si": 0.03, "O": 0.95, "Hf": 0.01, "Al": 0.01, "Bi": 0.01}, "lowest_empty_state_shares": {"Si": 0.0, "O": 0.45, "Hf": 0.54, "Al": 0.0, "Bi": 0.0}, "threshold_shift_V": 1.184, "largest_force_left_eV_per_angstrom": 0.095, "dopants": {"Al": {"effective_coordination_number": 3.92, "oxygen_bond_angstrom": 1.76, "share_of_its_oxygens_on_Si": 0.38, "share_of_its_oxygens_on_Hf": 0.46}, "Bi": {"effective_coordination_number": 3.09, "oxygen_bond_angstrom": 2.149, "share_of_its_oxygens_on_Si": 0.42, "share_of_its_oxygens_on_Hf": 0.5}}, "Si_O_Si_bridges": 43, "oxygens_on_one_Si": 10, "O_O_bonds": 0}, "structure_from_the_learned_potentials": {"cell_angstrom": [10.5, 10.5, 30.0], "elements": "Si O Si O O O O Si Si Si O Si Si O O O O O Si O O O Si Si O O Si O O Si Si O Si O O O O O Si O O Si O O O O O Si Si O O O O Si Si O O O O O O Si Si O O O O Si O Si O O O Hf Hf O Hf Hf O Hf Hf O O O O O O O O O Hf Hf Hf O O O O O O O Hf Hf Hf Hf O O O O Hf O O O Hf O O Hf O O O O O Hf O O O O O Hf O O O O Hf O Hf Hf Hf Hf O O O O O Hf O Al O Al O Bi Bi O Bi O Bi O Al O O O O O Al O", "tags": "11111001000011011001110101010110000100111000010100101100000111001011101122211121121121111122211112121112121211111212221211212212111211111211122111111111111111111111", "positions_angstrom": [[5.983, 6.042, 9.68], [8.467, 1.15, 12.409], [0.916, 3.701, 10.897], [3.31, 0.867, 12.653], [7.209, 0.397, 10.187], [4.228, 0.771, 6.352], [3.615, 0.023, 8.707], [9.897, 6.08, 10.384], [8.544, 1.323, 6.468], [1.654, 8.799, 6.973], [7.317, 7.693, 6.45], [6.32, 3.353, 6.505], [8.576, 8.009, 12.621], [6.893, 3.206, 10.687], [10.498, 6.438, 8.894], [2.031, 9.183, 12.153], [8.745, 4.939, 10.265], [3.289, 8.769, 6.804], [4.272, 9.977, 7.322], [7.582, 7.038, 13.504], [0.566, 0.768, 12.611], [7.594, 9.196, 12.121], [1.027, 1.058, 6.184], [5.754, 3.126, 9.476], [3.034, 5.487, 8.369], [4.487, 2.393, 10.146], [7.544, 6.204, 7.092], [1.558, 6.788, 13.094], [8.376, 9.32, 8.333], [4.636, 0.633, 13.595], [7.612, 4.531, 11.345], [3.107, 3.1, 7.479], [0.102, 6.146, 7.314], [7.594, 2.522, 5.92], [7.888, 10.376, 6.053], [10.115, 2.738, 11.092], [9.104, 5.886, 6.785], [1.35, 9.315, 8.514], [1.974, 0.249, 11.969], [9.755, 0.229, 10.309], [0.532, 5.243, 11.184], [2.081, 4.222, 8.014], [1.308, 1.248, 7.789], [0.946, 4.78, 7.006], [2.177, 1.953, 5.406], [1.979, 3.126, 11.962], [8.712, 1.345, 8.113], [7.241, 0.24, 11.823], [7.343, 9.203, 7.053], [6.665, 4.953, 6.512], [4.566, 1.912, 14.619], [1.139, 9.95, 5.926], [5.889, 0.734, 12.557], [3.359, 6.216, 9.81], [8.544, 0.18, 9.237], [5.803, 9.532, 7.444], [6.145, 2.661, 7.983], [0.892, 7.412, 6.664], [7.179, 6.339, 8.671], [7.993, 4.426, 12.904], [1.4, 3.623, 9.354], [9.875, 1.242, 11.612], [2.012, 0.276, 8.901], [4.918, 3.121, 5.668], [3.542, 5.155, 11.007], [10.025, 1.533, 5.824], [1.873, 0.734, 10.423], [2.464, 7.627, 12.099], [5.385, 4.653, 9.148], [3.613, 2.255, 6.178], [4.754, 7.069, 9.585], [9.269, 7.285, 11.283], [2.095, 9.638, 22.745], [9.101, 7.967, 23.876], [0.362, 5.53, 22.267], [2.19, 10.193, 19.186], [9.102, 2.685, 21.782], [0.465, 3.879, 19.062], [9.11, 4.541, 22.773], [3.81, 3.576, 19.002], [5.678, 7.606, 20.09], [7.351, 6.722, 24.004], [5.099, 4.811, 18.027], [7.352, 1.179, 21.406], [5.599, 1.574, 23.45], [4.233, 9.051, 20.117], [7.465, 8.598, 20.077], [7.344, 5.978, 20.194], [0.424, 2.031, 17.869], [6.173, 0.06, 18.681], [3.842, 0.239, 23.283], [7.343, 0.238, 23.294], [5.598, 7.975, 23.869], [8.689, 0.249, 18.621], [3.875, 3.748, 21.133], [1.374, 8.039, 15.587], [5.846, 7.172, 18.149], [3.853, 9.161, 24.586], [0.276, 8.68, 20.091], [9.101, 1.571, 23.466], [0.215, 0.51, 19.237], [3.806, 6.226, 17.276], [4.207, 0.376, 18.987], [3.861, 5.533, 22.266], [2.303, 4.709, 18.236], [2.1, 1.575, 23.448], [7.828, 5.102, 15.92], [2.09, 7.068, 22.069], [7.288, 5.349, 17.956], [3.806, 1.173, 21.476], [9.361, 2.383, 19.784], [9.775, 8.441, 13.592], [2.141, 2.619, 21.733], [5.612, 4.547, 22.763], [8.559, 7.282, 18.086], [0.34, 0.237, 23.293], [5.592, 7.067, 22.063], [3.851, 6.72, 24.006], [10.444, 3.262, 15.485], [0.347, 9.157, 24.594], [2.061, 2.55, 19.712], [7.388, 1.734, 19.277], [7.34, 9.16, 24.594], [3.838, 6.413, 20.323], [2.11, 4.545, 22.764], [0.352, 6.716, 24.012], [7.341, 3.593, 21.284], [7.366, 5.531, 22.265], [0.387, 3.636, 21.285], [3.99, 9.873, 17.193], [4.564, 7.545, 15.847], [5.6, 9.64, 22.734], [7.594, 9.138, 18.006], [0.115, 5.83, 20.215], [1.939, 9.32, 16.863], [9.238, 7.387, 19.996], [5.588, 2.65, 21.759], [2.097, 7.97, 23.874], [9.925, 5.906, 14.804], [1.762, 0.673, 15.741], [0.412, 1.026, 21.418], [9.104, 7.064, 22.068], [9.095, 9.634, 22.748], [2.34, 8.166, 20.081], [0.181, 9.843, 17.537], [5.123, 9.234, 15.954], [3.776, 2.05, 17.691], [0.439, 7.325, 14.293], [2.347, 7.29, 10.493], [4.012, 3.376, 11.923], [4.842, 6.341, 14.086], [4.0, 7.513, 12.653], [2.913, 2.568, 15.751], [4.637, 9.781, 14.403], [10.191, 1.264, 15.961], [5.346, 2.204, 19.728], [9.682, 4.696, 16.085], [3.551, 5.224, 15.603], [7.344, 3.399, 18.236], [9.674, 4.779, 17.833], [2.491, 7.626, 18.168], [6.513, 5.771, 11.195], [8.238, 5.599, 14.191], [6.814, 9.342, 16.275]]}, "structure_after_r2SCAN": {"cell_angstrom": [10.5, 10.5, 30.0], "elements": "Si O Si O O O O Si Si Si O Si Si O O O O O Si O O O Si Si O O Si O O Si Si O Si O O O O O Si O O Si O O O O O Si Si O O O O Si Si O O O O O O Si Si O O O O Si O Si O O O Hf Hf O Hf Hf O Hf Hf O O O O O O O O O Hf Hf Hf O O O O O O O Hf Hf Hf Hf O O O O Hf O O O Hf O O Hf O O O O O Hf O O O O O Hf O O O O Hf O Hf Hf Hf Hf O O O O O Hf O Al O Al O Bi Bi O Bi O Bi O Al O O O O O Al O", "tags": "11111001000011011001110101010110000100111000010100101100000111001011101122211121121121111122211112121112121211111212221211212212111211111211122111111111111111111111", "positions_angstrom": [[5.985, 6.028, 9.659], [8.478, 1.113, 12.4], [0.898, 3.695, 10.897], [3.316, 0.863, 12.626], [7.217, 0.349, 10.178], [4.228, 0.771, 6.352], [3.615, 0.023, 8.707], [9.867, 6.041, 10.341], [8.544, 1.323, 6.468], [1.654, 8.799, 6.973], [7.317, 7.693, 6.45], [6.32, 3.353, 6.505], [8.616, 7.946, 12.602], [6.86, 3.155, 10.644], [10.498, 6.438, 8.894], [2.009, 9.177, 12.122], [8.737, 4.882, 10.163], [3.289, 8.769, 6.804], [4.272, 9.977, 7.322], [7.632, 6.939, 13.479], [0.566, 0.75, 12.623], [7.636, 9.157, 12.173], [1.027, 1.058, 6.184], [5.71, 3.11, 9.452], [3.034, 5.487, 8.369], [4.424, 2.391, 10.094], [7.544, 6.204, 7.092], [1.759, 6.703, 12.943], [8.376, 9.32, 8.333], [4.689, 0.585, 13.497], [7.626, 4.461, 11.255], [3.107, 3.1, 7.479], [0.102, 6.146, 7.314], [7.594, 2.522, 5.92], [7.888, 10.376, 6.053], [10.107, 2.715, 11.075], [9.104, 5.886, 6.785], [1.35, 9.315, 8.514], [1.977, 0.244, 11.955], [9.761, 0.204, 10.309], [0.476, 5.225, 11.192], [2.081, 4.222, 8.014], [1.308, 1.248, 7.789], [0.946, 4.78, 7.006], [2.177, 1.953, 5.406], [1.953, 3.141, 11.98], [8.712, 1.345, 8.113], [7.272, 0.185, 11.799], [7.343, 9.203, 7.053], [6.665, 4.953, 6.512], [4.746, 1.888, 14.471], [1.139, 9.95, 5.926], [5.889, 0.686, 12.424], [3.383, 6.22, 9.785], [8.544, 0.18, 9.237], [5.803, 9.532, 7.444], [6.145, 2.661, 7.983], [0.892, 7.412, 6.664], [7.179, 6.339, 8.671], [8.056, 4.328, 12.789], [1.414, 3.634, 9.367], [9.879, 1.222, 11.598], [2.012, 0.276, 8.901], [4.918, 3.121, 5.668], [3.588, 5.208, 11.043], [10.025, 1.533, 5.824], [1.861, 0.747, 10.422], [2.563, 7.669, 11.981], [5.363, 4.648, 9.144], [3.613, 2.255, 6.178], [4.778, 7.07, 9.568], [9.221, 7.238, 11.231], [2.471, 9.353, 22.386], [9.477, 7.681, 23.517], [0.738, 5.245, 21.908], [2.523, 9.932, 18.853], [9.482, 2.395, 21.427], [0.835, 3.616, 18.697], [9.486, 4.255, 22.414], [4.193, 3.348, 18.691], [6.013, 7.391, 19.761], [7.728, 6.436, 23.644], [5.452, 4.603, 17.701], [7.721, 0.896, 21.059], [5.975, 1.289, 23.091], [4.544, 8.781, 19.829], [7.832, 8.308, 19.768], [7.715, 5.681, 19.841], [0.785, 1.802, 17.5], [6.498, -0.247, 18.422], [4.218, -0.046, 22.924], [7.719, -0.047, 22.935], [5.974, 7.69, 23.51], [9.016, -0.038, 18.25], [4.245, 3.45, 20.812], [1.638, 7.811, 15.36], [6.221, 6.991, 17.821], [4.23, 8.876, 24.227], [0.618, 8.438, 19.748], [9.478, 1.285, 23.107], [0.55, 0.273, 18.866], [4.154, 6.011, 16.901], [4.536, 0.134, 18.708], [4.238, 5.248, 21.907], [2.649, 4.422, 17.897], [2.477, 1.289, 23.089], [8.074, 4.851, 15.7], [2.466, 6.782, 21.71], [7.585, 5.073, 17.699], [4.18, 0.868, 21.111], [9.72, 2.074, 19.438], [9.867, 8.291, 13.546], [2.499, 2.333, 21.375], [5.988, 4.262, 22.404], [8.928, 7.04, 17.74], [0.717, -0.049, 22.934], [5.968, 6.781, 21.704], [4.227, 6.434, 23.647], [10.675, 3.025, 15.13], [0.723, 8.871, 24.235], [2.437, 2.272, 19.37], [7.741, 1.439, 18.929], [7.717, 8.874, 24.235], [4.235, 6.093, 19.974], [2.487, 4.259, 22.405], [0.728, 6.43, 23.653], [7.722, 3.305, 20.935], [7.743, 5.246, 21.906], [0.754, 3.364, 20.922], [4.348, 9.602, 16.957], [4.913, 7.321, 15.484], [5.976, 9.354, 22.375], [7.894, 8.848, 17.654], [0.51, 5.585, 19.87], [2.296, 9.139, 16.524], [9.61, 7.128, 19.633], [5.972, 2.372, 21.412], [2.474, 7.685, 23.515], [10.108, 5.723, 14.562], [2.08, 0.466, 15.404], [0.778, 0.758, 21.074], [9.48, 6.778, 21.709], [9.471, 9.349, 22.389], [2.663, 7.903, 19.723], [0.536, 9.643, 17.186], [5.425, 9.018, 15.662], [4.127, 1.828, 17.391], [0.598, 7.166, 14.123], [2.369, 7.324, 10.392], [3.988, 3.34, 11.891], [4.997, 6.246, 13.598], [4.132, 7.688, 12.449], [3.085, 2.496, 15.59], [4.711, 9.718, 14.274], [10.497, 0.996, 15.561], [5.715, 1.959, 19.392], [9.924, 4.434, 15.78], [3.836, 4.978, 15.29], [7.686, 3.115, 17.923], [10.014, 4.51, 17.522], [2.847, 7.373, 17.829], [6.532, 5.726, 11.172], [8.389, 5.48, 14.044], [7.12, 9.154, 15.932]]}, "run_times": ["melt and quench of 2 cells with the learned potential PET-MAD, 64 runs (164 atoms): 3,528 to 5,524 s each on 4 vCPUs (AMD EPYC).", "r²SCAN relaxation, 128 runs (164 atoms): 132 to 892 s each on 16 vCPUs (AMD EPYC, Intel Xeon).", "HSE06 single point, 4 runs (164 atoms): 434 to 742 s each on 16 vCPUs (AMD EPYC, Intel Xeon)."]}